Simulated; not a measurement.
{"formula": "Gd3Pt2In3", "space_group": "P-62m", "property": "orbital make-up of the electronic states", "method": {"name": "r²SCAN, with Löwdin's projections of the states", "program": "our DFT code", "known_error": "In our tests on 61 crystals, our DFT code and VASP agreed within 0.05 eV on a centre and 1 point on a share nine times in ten, but another choice of orbitals often changes a share by 10 to 60% of itself, and typically moves a centre by 0.1 eV, or by 0.3 for an early metal's d and 0.7 for a metal's p."}, "notes": ["Our DFT code projects the states on free atoms' orbitals, made orthogonal by Löwdin's method, and our own script averages over energy, so counts and shares are approximate.", "A shell's centre is the mean energy of the middle 80% of its filled states, over all its element's atoms, and its marks are the means around their 10% and 90% points. Its count includes its share of the bonds, so a formally empty shell has one too.", "r²SCAN puts Gd's filled 4f states about 3 eV too high, and its empty ones too low.", "Energies are from the Fermi level, and states are counted down to −12 eV, or −17 for Gd 5d, In 5s and In 5p. A shell may have gaps between its marks, so its centre is a mean and needn't be a level. Weight in a distant band can pull a mark far out, and the centre too.", "Densities of states are of both spins, and are converged to about 5%, except beside narrow peaks and in dips. Those at the Fermi level are averaged over about 0.1 eV, so beside a steep edge they take in its tail.", "The rest of the states lies in shells that aren't named, such as most elements' outer s, or in no orbital, as between the atoms. Most metals' empty p shells aren't projected on, so their neighbours' counts and shares take in part of that weight.", "The d shell of Gd is wide enough to take in part of the neighbours' states, so its weight in the filled states and at the Fermi level can be too high.", "These states are calculated without spin–orbit coupling, which would split Gd 4f, In 5p and Pt 5d.", "The remaining notes are on the crystal's structure and ground state.", "r²SCAN can choose the wrong magnetic order in a metal."], "caution": "The crystal's structure or ground state is in some doubt; see the notes after the results.", "values": {"filled_shells": {"Gd 5d": {"electrons_per_atom": 2.1, "centre_eV": -2.65, "lower_mark_eV": -5.6, "upper_mark_eV": -0.4}, "Gd 4f": {"electrons_per_atom": 7.1, "centre_eV": -5.31, "lower_mark_eV": -5.4, "upper_mark_eV": -5.3}, "Pt 5d": {"electrons_per_atom": 9.0, "centre_eV": -3.44, "lower_mark_eV": -4.3, "upper_mark_eV": -2.3}, "In 5s": {"electrons_per_atom": 1.1, "centre_eV": -5.58, "lower_mark_eV": -7.7, "upper_mark_eV": -2.0}, "In 5p": {"electrons_per_atom": 2.1, "centre_eV": -2.37, "lower_mark_eV": -5.9, "upper_mark_eV": -0.4}}, "states_at_the_fermi_level_per_eV_per_atom": 0.57, "mean_states_per_eV_per_atom_in_ranges_from_the_fermi_level": {"−1.5 to 0 eV": 0.57, "−0.3 to 0 eV": 0.53, "0 to 0.3 eV": 0.51, "0 to 1.5 eV": 0.55}, "shares_at_the_fermi_level_percent": {"Gd 5d": 47, "In 5p": 32, "Pt 5d": 7, "Gd 4f": 3, "In 5s": 2, "the rest": 9}, "states_at_the_fermi_level_per_eV_per_atom_of_its_element": {"Gd 5d": 0.71, "Gd 4f": 0.048, "Pt 5d": 0.15, "In 5s": 0.037, "In 5p": 0.48}}, "structure": {"cell": {"a": 7.709, "c": 3.704}, "sites": [["Gd", "3f", 0.4207, 0, 0], ["Pt", "2d", "1/3", "2/3", 0.5], ["In", "3g", 0.7693, 0, 0.5]], "relaxed_in": "r²SCAN", "starting_structure": "a calculated one from the Open Quantum Materials Database"}, "ground_state": {"method": "r²SCAN", "program": "our DFT code", "energy_above_hull_meV_per_atom": 26, "magnetic_order": "antiferromagnetic"}, "notes_on_the_results": {"notes": ["Within 1.5 eV of the Fermi level the density of states, per eV and atom and averaged over about 0.1 eV, is highest (1.12) at the upper end of that range. Within 1.5 eV of the Fermi level it is lowest (0.30) at the lower end of that range.", "The remaining notes are on the crystal's structure and ground state.", "A non-collinear magnetic order, of which none was calculated, is likely to be lower."]}, "run_times": {"this_property": ["Our DFT code, r²SCAN single point with density of states (16 atoms, 6×6×6 k-mesh, 10×10×10 k-mesh for the density of states, spin-polarised): 2.2 min on 16 vCPUs (AMD EPYC)."]}}